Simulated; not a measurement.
{"formula": "BaO", "space_group": "Pm-3n", "property": "band gap under pressure", "method": {"name": "r²SCAN+rVV10, from cells of slightly less and more volume with the shape and atoms relaxed, at 0 K", "program": "dft", "known_error": "In our tests of r²SCAN on nine mostly stiff crystals without moments, the gap's dE/d ln V was on average 1.0 eV from the measured one and its dE/dP 7 meV per GPa, though a soft crystal's error per GPa can be many times that."}, "caution": "The crystal's structure or ground state is in some doubt; see the notes after the results.", "structure": {"cell": {"a": 7.282}, "sites": [["Ba", "6c", 0.25, 0, 0.5], ["O", "6d", 0.25, 0.5, 0]], "relaxed_in": "r²SCAN+rVV10", "starting_structure": "a calculated one from the Alexandria database"}, "values": {"gap_slope_with_pressure_meV_per_GPa": -63.3, "gap_slope_with_log_volume_eV": 2.85, "least_direct_gap_slope_with_log_volume_eV": 2.85, "hydrostatic_bulk_modulus_GPa": 45.1}, "measured": ["Measured on BaO (Fm-3m): bulk modulus 68.5 GPa.", "Measured on BaO (rock salt, Fm-3m): bulk modulus 72 GPa (280 K, adiabatic, Hill average of single-crystal constants, ultrasonic pulse).", "Measured on BaO (Fm-3m): bulk modulus 70.7 GPa (298 K, adiabatic)."], "ground_state": {"method": "r²SCAN+rVV10", "program": "dft", "energy_above_hull_meV_per_atom": 227, "band_gap_eV": 0.94, "magnetic_order": "none"}, "notes_on_the_results": {"notes": ["With 2% less and more volume (steps of 0.02 in ln V), and the shape and atoms relaxed, the pressure changes by +0.94 and −0.86 GPa, which is a bulk modulus of 45.1 GPa.", "The r²SCAN+rVV10 gap changes by −59 meV when squeezed and by +55 meV when stretched, so dE/d ln V is 2.85 eV and dE/dP is −63.3 meV per GPa.", "The gap stays direct, so the least direct gap has nearly the same slope.", "The remaining notes are on the crystal's structure and ground state.", "The crystal lies 227 meV per atom above another structure of this formula, a measured one (COD 9008599) in space group Fm-3m.", "At its size, the gap in r²SCAN+rVV10 is typically 20 to 40% too narrow, by our tests, and can be under half the real one."]}, "run_times": {"this_property": ["r²SCAN+rVV10 relaxation in a fixed cell, 3 runs (12 atoms, 5×5×5 k-mesh, 1 step): 4 to 9 s each on 16 vCPUs (Intel Xeon), summing to 18 s.", "r²SCAN+rVV10 single point with band energies, 6 runs (12 atoms, 54 k-points, bands at 16 k-points): 14 to 15 s each on 4 vCPUs (Intel Xeon), summing to 88 s.", "Together these used 11 vCPU-minutes."]}}